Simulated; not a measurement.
{"formula": "Cs3Tl3CaCl8", "space_group": "R-3m", "property": "band gap", "method": {"name": "HSE06, without phonons or spin–orbit coupling, but for the values that name the coupling", "program": "dft", "known_error": "In our tests on ten halides of Tl or Pb, HSE06 without spin–orbit coupling missed the measured gap by 0.3 eV on average, either way."}, "notes": ["The change that spin–orbit coupling makes to the gap is from HSE06 made self-consistent with it.", "In our tests on five halides of Tl or Pb, HSE06's gap with the coupling was 0.4 to 1.0 eV narrower than the measured one.", "Coordinates of k are in the reciprocal axes of the conventional cell."], "structure": {"cell": {"a": 9.07, "c": 23.767}, "sites": [["Cs", "9d", 0.5, 0, 0.5], ["Tl", "9e", 0.5, 0, 0], ["Ca", "3a", 0, 0, 0], ["Cl", "6c", 0, 0, 0.2574], ["Cl", "18h", 0.1441, 0.8559, 0.0662]], "relaxed_in": "r²SCAN+rVV10", "starting_structure": "a calculated one from the Alexandria database"}, "values": {"band_gap_eV": 4.71, "gap_type": "indirect", "valence_top_at": "zone-boundary point k = (0.5, 0, 0.5)", "conduction_bottom_at": "zone-boundary point k = (0, 0, 1.5)", "least_direct_gap_eV": 4.89, "least_direct_gap_at": "zone-boundary point k = (0, 0, 1.5)", "band_gap_with_spin_orbit_eV": 4.53, "least_direct_gap_with_spin_orbit_eV": 4.71}, "ground_state": {"method": "r²SCAN+rVV10", "program": "dft", "energy_above_hull_meV_per_atom": 62, "band_gap_eV": 4.08, "band_gap_with_spin_orbit_eV": 3.89, "magnetic_order": "none"}, "run_times": {"this_property": ["HSE06 single point (15 atoms, 2×2×2 k-mesh): 20 s on 16 vCPUs (Intel Xeon).", "HSE06+SOC single point (15 atoms, 2×2×2 k-mesh): 48 s on 16 vCPUs (Intel Xeon).", "Together these used 18 vCPU-minutes."]}}